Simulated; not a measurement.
{"formula": "Ra2AgF6", "space_group": "Cmce", "property": "magnetic ordering temperature, exchange couplings and magnons", "method": {"name": "r²SCAN fit to collinear orders' energies, with a classical Monte Carlo", "program": "The DFT code and UppASD 6.0.2", "known_error": "Our tests had too few crystals with such spins to give its error."}, "notes": ["These values belong to the calculated collinear order, which may well not be the real one, and another order would have others.", "The couplings are from the energies of collinear orders, with the relaxed crystal held. 15 runs were made, in cells of up to 36 atoms. The k-meshes have 16 to 36 points.", "The Curie–Weiss temperature is much rougher than an ordering temperature, and can have the wrong sign where couplings compete.", "A coupling's neighbours are the number of such pairs that an atom of its first site has, on average.", "With the same couplings, quantum spins S would have mean-field and Curie–Weiss temperatures (S + 1)/S times as large as these classical ones.", "The values leave out spin–orbit coupling.", "The remaining notes are on the crystal's structure and ground state.", "Nearly all the compounds of Ra from which the hull is built are copies of like elements' compounds, so a missing competing phase is likelier than usual.", "r²SCAN can choose the wrong magnetic order, or give one to a crystal that really has none."], "caution": "Some of these results are doubtful; see the notes after them.", "values": {"curie_temperature_K": 18, "mean_field_temperature_K": 57, "curie_weiss_temperature_K": 57, "model_keeps_the_order": true, "magnon_bandwidth_meV": 65, "mean_spins_with_what_they_induce_μB": {"Ag": 1.0}, "chief_couplings": [{"pair": "Ag–Ag", "distance_Å": 4.38, "neighbours": 4, "J_meV": 4.05}, {"pair": "Ag–Ag", "distance_Å": 6.16, "neighbours": 2, "J_meV": 0.08}, {"pair": "Ag–Ag", "distance_Å": 6.22, "neighbours": 2, "J_meV": 0.16}, {"pair": "Ag–Ag", "distance_Å": 8.75, "neighbours": 2, "J_meV": -1.04}]}, "structure": {"cell": {"a": 16.292, "b": 6.218, "c": 6.163}, "sites": [["Ag", "4a", 0, 0, 0], ["Ra", "8d", 0.3466, 0, 0], ["F", "8d", 0.1275, 0, 0], ["F", "8e", 0.25, 0.252, 0.25], ["F", "8f", 0, 0.1519, 0.3079]], "relaxed_in": "r²SCAN", "starting_structure": "a guess, made by putting other elements into another crystal's structure, with its cell estimated from like compounds, by learned potentials and a fit to DFT's volumes"}, "ground_state": {"method": "r²SCAN", "program": "dft", "energy_above_hull_meV_per_atom": 0, "magnetic_order": "ferromagnetic", "kind_of_order_is_decided_in_this_method": false}, "notes_on_the_results": {"notes": ["They are fitted to E = −Σ J e·e over pairs of unit vectors, so a positive J favours parallel spins. There are 6 couplings, out to 8.8 Å, which take in those of longer bonds. Of the couplings, 2 are too small to tell from none, and taken as none. The fit has no separate term for one bond within that reach, at 8.75 Å, so its coupling is either missing or taken in by others. The fit misses the energies by 0.06 meV per spin, where those energies span 16 meV per spin. Divalent silver is like divalent copper, for which KCuF₃ came out over four times too warm, and it has hardly been tested here.", "All of one atom's couplings add up to: Ag +14.6 meV.", "In the model this order is stable against every small turn, so no spiral, canting or other order lies lower.", "In one direction its order has next to no stiffness, since its layers or chains are hardly coupled or since couplings cancel, and a lone layer or chain of such spins never quite orders. So the Monte Carlo's figure is only an estimate: the temperature at which the order spreads across the finite sample that was simulated, or across one of its layers. Whether and where the real crystal orders would depend on its anisotropy and on quantum fluctuations, which are left out.", "The magnons are from linear spin-wave theory without anisotropy, and some spins twist almost freely, at least in one direction, so no stiffness is given for the long waves.", "The remaining notes are on the crystal's structure and ground state.", "The magnetic order is undecided, since the lowest states are too close to rank with confidence.", "Without a U, the gap in r²SCAN of a compound with moments on an open d shell can be several times too narrow."]}, "run_times": {"this_property": ["r²SCAN single point, 11 runs (36 atoms, spin-polarised): from 40 s (24 k-points) to 93 s (18 k-points) on 16 vCPUs (Intel Xeon), summing to 11 min.", "r²SCAN single point, 4 runs (spin-polarised): from 68 s (18 atoms, 36 k-points) to 3.1 min (36 atoms, 16 k-points) on 4 vCPUs (Intel Xeon), summing to 8.5 min.", "UppASD, classical Heisenberg Monte Carlo temperature scan with the model's ground state and spin waves (2 spins and 10 couplings per cell, supercells of some thousands of spins): 20 s on 16 vCPUs (Intel Xeon).", "Together these used 3.7 vCPU-hours."]}}